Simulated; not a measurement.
{"formula": "Ba3Sr9Al4O16F4", "space_group": "P422", "property": "Raman spectrum", "method": {"name": "harmonic modes at Γ, from force constants, Born charges and Raman tensors by perturbation theory in r²SCAN, with Placzek's formula for a powder's areas at 532 nm and 300 K, off resonance", "program": "The DFT code, with our own scripts for the modes, their symmetries and their areas", "known_error": "In our tests on 40 insulators, half of 110 measured Raman lines were met within 1.4%, and nine in ten within 7%; the line of largest area was the one that is measured strongest in 8 of 10 crystals (whose spectra we took from memory), and no efficiency was set against a measured one."}, "notes": ["Strongest means of largest area. Widths aren't calculated, and a narrow line may stand taller.", "Only a few kinds of bond are examined in naming a mode's motion, so it may also stretch others.", "Polar modes are given at their transverse frequencies, with only the Raman area that is scattered within about 15 cm⁻¹ of those. Their longitudinal and oblique waves scatter at other frequencies, and are left out of the lines, the total and the shares.", "The remaining notes are on the crystal's structure and ground state.", "The gap in r²SCAN is typically 20 to 30% too narrow, by our tests."], "caution": "Some of these results are doubtful; see the notes after them.", "structure": {"cell": {"a": 6.868, "c": 11.187}, "sites": [["Ba", "1a", 0, 0, 0], ["Ba", "1b", 0, 0, 0.5], ["Ba", "1c", 0.5, 0.5, 0], ["Sr", "1d", 0.5, 0.5, 0.5], ["Sr", "8p", 0.1694, 0.3322, 0.2512], ["Al", "2e", 0.5, 0, 0], ["Al", "2f", 0.5, 0, 0.5], ["O", "8p", 0.1396, 0.3616, 0.8963], ["O", "8p", 0.1429, 0.3633, 0.6024], ["F", "2g", 0, 0, 0.2515], ["F", "2h", 0.5, 0.5, 0.2567]], "relaxed_in": "r²SCAN", "starting_structure": "a calculated one from the Materials Project"}, "values": {"lines_allowed_by_symmetry": 60, "strongest_line_cm-1": 678, "strongest_line_percent_of_area": 21, "strongest_line_efficiency_1e-9_per_cm_per_sr": 13, "total_efficiency_1e-9_per_cm_per_sr": 62, "lines": [{"frequency_cm-1": 69, "symmetry": "E", "area_percent_of_strongest": 2, "kinetic_energy_and_motion": "Sr 90%"}, {"frequency_cm-1": 81, "symmetry": "E", "area_percent_of_strongest": "<1", "kinetic_energy_and_motion": "Ba 89%"}, {"frequency_cm-1": 88, "symmetry": "E", "area_percent_of_strongest": "<1", "kinetic_energy_and_motion": "Ba 88%"}, {"frequency_cm-1": 96, "symmetry": "E", "area_percent_of_strongest": "<1", "kinetic_energy_and_motion": "Sr 90%"}, {"frequency_cm-1": 100, "symmetry": "E", "area_percent_of_strongest": 1, "kinetic_energy_and_motion": "Ba 62%, Sr 31%"}, {"frequency_cm-1": 118, "symmetry": "B2", "area_percent_of_strongest": "<1", "kinetic_energy_and_motion": "Sr 92%"}, {"frequency_cm-1": 121, "symmetry": "E", "area_percent_of_strongest": 7, "kinetic_energy_and_motion": "Sr 70%"}, {"frequency_cm-1": 121, "symmetry": "B1", "area_percent_of_strongest": 2, "kinetic_energy_and_motion": "Sr 100%"}, {"frequency_cm-1": 132, "symmetry": "B2", "area_percent_of_strongest": "<1", "kinetic_energy_and_motion": "Sr 96%"}, {"frequency_cm-1": 136, "symmetry": "E", "area_percent_of_strongest": "<1", "kinetic_energy_and_motion": "Sr 91%"}, {"frequency_cm-1": 140, "symmetry": "B1", "area_percent_of_strongest": "<1", "kinetic_energy_and_motion": "Sr 100%"}, {"frequency_cm-1": 145, "symmetry": "B2", "area_percent_of_strongest": "<1", "kinetic_energy_and_motion": "O 94%; turns AlO₄ groups"}, {"frequency_cm-1": 156, "symmetry": "A1", "area_percent_of_strongest": "<1", "kinetic_energy_and_motion": "Sr 67%, F 30%"}, {"frequency_cm-1": 157, "symmetry": "E", "area_percent_of_strongest": 11, "kinetic_energy_and_motion": "O 71%"}, {"frequency_cm-1": 160, "symmetry": "A1", "area_percent_of_strongest": 9, "kinetic_energy_and_motion": "Sr 100%"}, {"frequency_cm-1": 171, "symmetry": "E", "area_percent_of_strongest": "<1", "kinetic_energy_and_motion": "Sr 78%"}, {"frequency_cm-1": 172, "symmetry": "E", "area_percent_of_strongest": "<1", "kinetic_energy_and_motion": "Sr 82%"}, {"frequency_cm-1": 173, "symmetry": "B2", "area_percent_of_strongest": "<1", "kinetic_energy_and_motion": "O 96%; turns AlO₄ groups"}, {"frequency_cm-1": 178, "symmetry": "E", "area_percent_of_strongest": 4, "kinetic_energy_and_motion": "O 55%, Sr 31%"}, {"frequency_cm-1": 184, "symmetry": "A1", "area_percent_of_strongest": "<1", "kinetic_energy_and_motion": "Sr 94%"}, {"frequency_cm-1": 184, "symmetry": "E", "area_percent_of_strongest": 11, "kinetic_energy_and_motion": "O 59%, Sr 21%; shifts AlO₄ groups"}, {"frequency_cm-1": 192, "symmetry": "A1", "area_percent_of_strongest": "<1", "kinetic_energy_and_motion": "F 72%"}, {"frequency_cm-1": 192, "symmetry": "E", "area_percent_of_strongest": 16, "kinetic_energy_and_motion": "O 76%"}, {"frequency_cm-1": 194, "symmetry": "B2", "area_percent_of_strongest": 1, "kinetic_energy_and_motion": "Sr 85%"}, {"frequency_cm-1": 196, "symmetry": "E", "area_percent_of_strongest": 54, "kinetic_energy_and_motion": "O 60%; shifts AlO₄ groups"}, {"frequency_cm-1": 206, "symmetry": "E", "area_percent_of_strongest": 4, "kinetic_energy_and_motion": "O 87%; turns AlO₄ groups"}, {"frequency_cm-1": 214, "symmetry": "B1", "area_percent_of_strongest": "<1", "kinetic_energy_and_motion": "Sr 97%"}, {"frequency_cm-1": 237, "symmetry": "E", "area_percent_of_strongest": 12, "kinetic_energy_and_motion": "O 89%; turns AlO₄ groups"}, {"frequency_cm-1": 244, "symmetry": "B1", "area_percent_of_strongest": 2, "kinetic_energy_and_motion": "O 100%; bends AlO₄ groups"}, {"frequency_cm-1": 246, "symmetry": "B2", "area_percent_of_strongest": 2, "kinetic_energy_and_motion": "O 74%, Al 25%; shifts AlO₄ groups"}, {"frequency_cm-1": 249, "symmetry": "E", "area_percent_of_strongest": "<1", "kinetic_energy_and_motion": "O 79%; turns AlO₄ groups"}, {"frequency_cm-1": 254, "symmetry": "A1", "area_percent_of_strongest": "<1", "kinetic_energy_and_motion": "F 77%"}, {"frequency_cm-1": 257, "symmetry": "B1", "area_percent_of_strongest": 27, "kinetic_energy_and_motion": "O 100%; bends AlO₄ groups"}, {"frequency_cm-1": 269, "symmetry": "E", "area_percent_of_strongest": "<1", "kinetic_energy_and_motion": "F 94%"}, {"frequency_cm-1": 272, "symmetry": "E", "area_percent_of_strongest": "<1", "kinetic_energy_and_motion": "F 94%"}, {"frequency_cm-1": 276, "symmetry": "B2", "area_percent_of_strongest": 87, "kinetic_energy_and_motion": "O 66%, Al 22%; shifts AlO₄ groups"}, {"frequency_cm-1": 289, "symmetry": "E", "area_percent_of_strongest": "<1", "kinetic_energy_and_motion": "F 82%"}, {"frequency_cm-1": 312, "symmetry": "E", "area_percent_of_strongest": "<1", "kinetic_energy_and_motion": "F 70%, O 23%"}, {"frequency_cm-1": 317, "symmetry": "B1", "area_percent_of_strongest": "<1", "kinetic_energy_and_motion": "O 100%; bends AlO₄ groups"}, {"frequency_cm-1": 349, "symmetry": "A1", "area_percent_of_strongest": 2, "kinetic_energy_and_motion": "O 92%; bends AlO₄ groups"}, {"frequency_cm-1": 359, "symmetry": "A1", "area_percent_of_strongest": "<1", "kinetic_energy_and_motion": "O 87%; bends AlO₄ groups"}, {"frequency_cm-1": 362, "symmetry": "B1", "area_percent_of_strongest": "<1", "kinetic_energy_and_motion": "O 98%; bends AlO₄ groups"}, {"frequency_cm-1": 400, "symmetry": "E", "area_percent_of_strongest": "<1", "kinetic_energy_and_motion": "O 64%, Al 35%; bends AlO₄ groups"}, {"frequency_cm-1": 418, "symmetry": "A1", "area_percent_of_strongest": 5, "kinetic_energy_and_motion": "O 99%; bends AlO₄ groups"}, {"frequency_cm-1": 419, "symmetry": "E", "area_percent_of_strongest": 15, "kinetic_energy_and_motion": "O 75%, Al 21%; bends AlO₄ groups"}, {"frequency_cm-1": 424, "symmetry": "E", "area_percent_of_strongest": 9, "kinetic_energy_and_motion": "O 72%, Al 24%; bends AlO₄ groups"}, {"frequency_cm-1": 426, "symmetry": "E", "area_percent_of_strongest": 3, "kinetic_energy_and_motion": "O 61%, Al 34%; bends AlO₄ groups"}, {"frequency_cm-1": 427, "symmetry": "A1", "area_percent_of_strongest": "<1", "kinetic_energy_and_motion": "O 91%; bends AlO₄ groups"}, {"frequency_cm-1": 454, "symmetry": "B2", "area_percent_of_strongest": "<1", "kinetic_energy_and_motion": "O 72%, Al 28%; bends AlO₄ groups"}, {"frequency_cm-1": 492, "symmetry": "B2", "area_percent_of_strongest": 9, "kinetic_energy_and_motion": "O 70%, Al 27%; bends AlO₄ groups"}, {"frequency_cm-1": 667, "symmetry": "E", "area_percent_of_strongest": 2, "kinetic_energy_and_motion": "O 59%, Al 41%; stretches Al–O antisymmetrically"}, {"frequency_cm-1": 678, "symmetry": "A1", "area_percent_of_strongest": 100, "kinetic_energy_and_motion": "O 100%; stretches Al–O symmetrically"}, {"frequency_cm-1": 679, "symmetry": "E", "area_percent_of_strongest": 26, "kinetic_energy_and_motion": "O 55%, Al 45%; stretches Al–O antisymmetrically"}, {"frequency_cm-1": 680, "symmetry": "B1", "area_percent_of_strongest": "<1", "kinetic_energy_and_motion": "O 100%; stretches Al–O symmetrically"}, {"frequency_cm-1": 687, "symmetry": "A1", "area_percent_of_strongest": 20, "kinetic_energy_and_motion": "O 99%; stretches Al–O symmetrically"}, {"frequency_cm-1": 692, "symmetry": "E", "area_percent_of_strongest": "<1", "kinetic_energy_and_motion": "O 63%, Al 36%; stretches Al–O antisymmetrically"}, {"frequency_cm-1": 700, "symmetry": "B1", "area_percent_of_strongest": "<1", "kinetic_energy_and_motion": "O 99%; stretches Al–O symmetrically"}, {"frequency_cm-1": 710, "symmetry": "E", "area_percent_of_strongest": 1, "kinetic_energy_and_motion": "O 58%, Al 41%; stretches Al–O antisymmetrically"}, {"frequency_cm-1": 724, "symmetry": "B2", "area_percent_of_strongest": "<1", "kinetic_energy_and_motion": "O 54%, Al 46%; stretches Al–O antisymmetrically"}, {"frequency_cm-1": 735, "symmetry": "B2", "area_percent_of_strongest": 17, "kinetic_energy_and_motion": "O 56%, Al 43%; stretches Al–O antisymmetrically"}], "optical_modes_by_where_symmetry_allows_them": {"Raman": "11A1 + 9B1 + 11B2", "infrared": "16A2", "Raman and infrared": "29E"}, "mean_electronic_permittivity": 3.28}, "ground_state": {"method": "r²SCAN", "program": "dft", "energy_above_hull_meV_per_atom": 0, "magnetic_order": "none"}, "notes_on_the_results": {"notes": ["The line at 276 cm⁻¹ is 87% as strong as the strongest, so a small error could make them change places.", "A spectrum might not resolve the strongest and the line at 678.5 cm⁻¹. As one line, they would have an efficiency of 16.7 × 10⁻⁹ per cm and steradian, but only vibrations that symmetry makes equal count as one line here.", "In the vibration at 678 cm⁻¹, with the largest move of an atom taken as 0.1 Å, the first-order changes of length include +0.04 to +0.10 Å for Al–O (1.78 Å long) and −0.10 to 0.00 Å for Sr–O (2.48 to 2.87 Å long, and changing most at 2.49).", "For the three strongest lines, the sites with at least 15% of the kinetic energy are: O1 (87%) in the A1 line at 678 cm⁻¹; O2 (39%) and O1 (27%) in the B2 line at 276 cm⁻¹; O1 (58%) in the E line at 196 cm⁻¹. An element's sites are numbered in the structure's order.", "A separate calculation of its harmonic spectrum, by frozen waves, found no imaginary mode at its own wavevectors."]}, "run_times": {"this_property": ["r²SCAN DFPT Γ-point phonons, permittivity and Born charges with their ground state (36 atoms, 16 k-points, further k-points of its own for the field's response): 84 s on 16 vCPUs (AMD EPYC).", "r²SCAN DFPT Raman tensors and χ⁽²⁾ with their ground state (36 atoms, 18 k-points, further k-points of its own for the field's response): 2.5 min on 16 vCPUs (Intel Xeon).", "Together these used 62 vCPU-minutes."]}}